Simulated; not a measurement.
{"material": "amorphous Zr₆₀Y₄₀ oxide", "nominal_atomic_percent": {"O": 64.29, "Y": 14.29, "Zr": 21.43}, "how_its_cells_were_made": "The learned potential PET-MAD-S 1.6 cooled 6 melts of about 98 atoms (starting temperature 4100 to 4400 K) at 89 to 860 K/ps, with its pressure corrected to DFT's, to 45% of their starting temperature, and then to 300 K in a few ps. VASP, in r²SCAN+rVV10 without spin, then relaxed each glass's atoms and volume at 0 K. Springs kept the hot anions from pairing. So fast a quench leaves more disorder than a real glass has, and the composition may really crystallise or unmix.", "cell": "Number 6 of 6. One cell's values scatter about the glass's.", "atoms_in_the_cell": {"O": 63, "Y": 14, "Zr": 21}, "structure": {"method": "A learned potential's quench, last relaxed in r²SCAN+rVV10 by our DFT code.", "cubic_cell_side_angstrom": 10.628, "positions_angstrom": {"O": [[5.87, 9.27, 10.33], [8.29, 3.99, 2.02], [3.0, 1.66, 9.68], [10.22, 3.88, 5.88], [8.06, 1.47, 9.11], [5.96, 6.92, 4.96], [1.35, 6.72, 10.53], [8.22, 4.04, 9.82], [2.9, 5.23, 2.38], [4.12, 2.84, 2.79], [9.97, 1.13, 3.05], [4.35, 7.41, 2.05], [6.58, 6.39, 0.66], [5.11, 2.43, 7.74], [0.26, 2.88, 9.67], [8.4, 1.15, 5.43], [3.24, 4.41, 10.41], [0.13, 8.7, 2.79], [2.87, 7.05, 4.74], [8.72, 6.56, 2.38], [2.15, 8.87, 1.09], [0.13, 10.1, 5.12], [6.6, 0.13, 6.96], [2.63, 6.87, 7.78], [0.02, 0.28, 0.47], [0.21, 7.54, 6.44], [5.32, 3.65, 5.28], [8.85, 9.03, 6.58], [5.59, 3.57, 0.64], [5.78, 9.63, 2.45], [2.31, 4.24, 7.89], [10.27, 1.4, 7.29], [8.96, 7.11, 10.01], [8.2, 9.45, 1.31], [2.74, 9.85, 3.92], [1.74, 2.26, 1.52], [7.47, 3.27, 7.23], [3.72, 0.4, 1.74], [1.67, 1.75, 4.6], [5.58, 1.27, 10.13], [10.53, 5.52, 8.31], [7.68, 6.95, 7.5], [0.33, 6.3, 4.05], [3.37, 9.7, 9.67], [2.49, 4.28, 4.97], [4.54, 5.72, 6.6], [10.47, 4.75, 0.82], [0.03, 3.52, 3.34], [7.95, 8.81, 4.19], [7.64, 1.55, 1.4], [8.58, 6.36, 5.13], [2.88, 9.29, 7.0], [2.34, 1.11, 7.29], [6.31, 1.42, 3.78], [8.34, 9.48, 9.06], [7.72, 3.73, 4.45], [5.86, 5.02, 8.84], [4.19, 6.92, 9.97], [5.17, 9.25, 5.08], [5.46, 8.34, 7.57], [0.42, 8.94, 9.0], [5.8, 5.17, 2.74], [4.38, 1.05, 5.58]], "Y": [[9.53, 3.45, 8.02], [1.33, 0.09, 2.34], [8.04, 0.12, 3.12], [6.53, 7.45, 9.34], [9.9, 2.5, 1.18], [6.69, 7.52, 2.76], [10.09, 8.72, 0.58], [1.09, 0.89, 9.18], [3.31, 2.84, 6.39], [4.44, 0.26, 8.14], [1.96, 7.27, 2.7], [6.9, 5.23, 6.23], [4.31, 5.37, 4.31], [1.15, 5.59, 6.23]], "Zr": [[9.91, 8.1, 4.66], [4.25, 9.2, 0.94], [6.48, 3.03, 9.25], [2.25, 8.11, 9.35], [9.59, 7.63, 8.04], [9.26, 5.04, 3.73], [7.33, 0.07, 10.55], [4.62, 5.55, 0.98], [2.1, 3.45, 3.12], [6.51, 3.22, 2.69], [10.21, 2.03, 4.94], [3.97, 7.81, 6.22], [3.88, 2.2, 0.65], [1.95, 10.52, 5.7], [3.91, 5.38, 8.48], [1.15, 4.78, 9.91], [6.89, 8.53, 6.04], [4.62, 0.1, 3.77], [6.42, 2.04, 5.84], [8.58, 0.24, 7.47], [8.52, 5.5, 0.57]]}}, "density": {"method": "The volume that VASP's r²SCAN+rVV10 gave after the learned potential's quench.", "known_error": "It was 4% from the measured density (root mean square) in 45 oxide glasses and dense films.", "g_per_cm3": 5.77}, "thermal_conductivity": {"method": "Calculated by the harmonic theory of Allen and Feldman, in r²SCAN+rVV10 without spin, by our plane-wave PAW DFT code. That relaxed the cell's atoms again at its volume, to 0.003 eV/Å, and found its force constants by perturbation theory, at 500 eV and Γ. They were interpolated to 4×4×4 wavevectors, with the long-ranged forces of the Born charges. A mode's diffusivity sums its couplings to the others by the heat flux, and we gave that sum's delta function a Gaussian's standard deviation of 1.1 meV, which is four spacings of the lower half of the modes. The modes have Bose–Einstein statistics, and the structure is frozen at every temperature. Anharmonicity, the long free paths of sound waves, any electrons' heat and a film's interfaces are left out.", "known_error": "It usually reads low, and it failed its check on films. For about 55 bulk oxide glasses at room temperature, it gave a median 0.8 of the measured value, and 0.65 to 1.1 for eight in ten. About a quarter of those were measured as diffusivities, which we multiplied by our own heat capacities. For 19 oxide and nitride films the median was 0.8 too, but that range was 0.5 to 1.6, and it predicted the changes between one laboratory's films no better than assuming none. In–Zn and In–Ga–Zn oxides read 0.45 to 0.75, and no oxide of Hf or Zr could be checked. Other temperatures are nearly unchecked, and the cold values can be much lower still, as Si₃N₄'s was at 100 K.", "cautions": ["Some of these results are doubtful; see the notes after them."], "at_300_k_w_per_m_k": 1.08, "along_x_y_and_z_at_300_k_w_per_m_k": [1.05, 1.11, 1.09], "by_temperature_w_per_m_k": {"100 K": 0.541, "150 K": 0.761, "200 K": 0.912, "250 K": 1.01, "300 K": 1.08, "400 K": 1.16, "500 K": 1.21, "600 K": 1.23}, "notes_on_the_results": {"cautions": ["In this cell, the Bragg reflections are near or over our limit for a glass, so there may be some crystalline order."]}}, "dielectric_response": {"method": "Perturbation theory in r²SCAN+rVV10 by our DFT code, on a shifted 2×2×2 mesh, with the ions' part from the harmonic modes at Γ. One soft mode can dominate that part in a cell.", "known_error": "These weren't themselves checked against measurements. In 356 oxide cells both constants were a median 2% above those of a method in VASP, whose static constant erred by about 25% against measured oxides. That one was 1.6 to 1.8 times too high for five of nine films with much La or Zr, and only 0.4 to 0.6 of the four highest measured constants, those of Nb₂O₅, SrTa₂O₆, LaLuO₃ and a bismuth borate.", "electronic_dielectric_constant": 4.68, "static_dielectric_constant": 30.1, "mean_born_charges_e": {"O": -2.58, "Y": 3.94, "Zr": 5.1}}, "notes_on_the_results": {"remarks": ["3 of the 6 melts showed Bragg peaks at first, and ended amorphous only when cooled again, faster."]}, "run_times": ["r²SCAN+rVV10 relaxation, perturbation theory with a field and Allen–Feldman sums in our DFT code (98 atoms): 590 s on 16 vCPUs (AMD EPYC)."]}